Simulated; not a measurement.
{"formula": "Mg2Pd3As2", "space_group": "C2/m", "property": "electric field gradients and quadrupole couplings", "method": {"name": "r²SCAN", "program": "dft", "known_error": "In our tests on 74 crystals, 83 quadrupole couplings of various elements lay typically 10% from the measured ones, and within 25% four times in five, though small ones can be far off."}, "notes": ["The gradients are for atoms at rest. Vzz is the tensor's principal value of largest size. A coupling is the size of eQVzz/h, for the isotope's tabulated quadrupole moment Q (Stone, IAEA, INDC(NDS)-0833, 2021). A site's number counts its element's sites in the structure's order."], "caution": "Some of these results are doubtful; see the notes after them.", "values": {"sites": {"Mg": {"Vzz_1e21_V_per_m2": 0.89, "asymmetry": 0.06, "isotope": "25Mg", "quadrupole_coupling_size_MHz": 4.27, "highest_NQR_line_MHz": 1.28}, "Pd1": {"Vzz_1e21_V_per_m2": null}, "Pd2": {"Vzz_1e21_V_per_m2": null}, "As": {"Vzz_1e21_V_per_m2": -5.26, "asymmetry": 0.99, "isotope": "75As", "quadrupole_coupling_size_MHz": 39.6, "highest_NQR_line_MHz": 22.8}}}, "structure": {"cell": {"a": 10.306, "b": 3.747, "c": 6.651, "beta": 112.51}, "sites": [["Mg", "4i", 0.403, 0, 0.2556], ["Pd", "2a", 0, 0, 0], ["Pd", "4i", 0.1269, 0, 0.4525], ["As", "4i", 0.331, 0, 0.8036]], "relaxed_in": "r²SCAN", "starting_structure": "a calculated one from the Alexandria database"}, "ground_state": {"method": "r²SCAN", "program": "dft", "energy_above_hull_meV_per_atom": 55, "magnetic_order": "none"}, "notes_on_the_results": {"notes": ["In 10²¹ V/m², Vzz comes out as −4.53 (asymmetry 0.35) at Pd1 and −3.09 (asymmetry 0.40) at Pd2. That isn't given as a value, since it's what is left of large parts that cancel, on which our codes have disagreed.", "By Löwdin's projections, As's p orbital along the axis of Vzz holds 1.43 electrons, and the two across it 1.30 each on average. These counts move charge from anions to cations, so they compare only between sites with like neighbours, and to about 0.03 electron. In our tests an imbalance of under 0.2 electron followed the gradient poorly.", "At Mg, a coarser mesh of k-points may change the gradient by up to a quarter, or by 0.04 × 10²¹ V/m² where it is small.", "Where the asymmetry is near 1, Vzz's sign and axis say little."]}, "run_times": {"this_property": ["r²SCAN single point with electric field gradients, 2 runs (7 atoms): 20 s (1,728 k-points) and 34 s (3,240 k-points) on 16 vCPUs (AMD EPYC).", "r²SCAN single point (7 atoms, 800 k-points): 15 s on 16 vCPUs (AMD EPYC).", "Together these used 18 vCPU-minutes."]}}